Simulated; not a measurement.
{"formula": "MgTiAu2", "space_group": "Pmmm", "property": "orbital make-up of the electronic states", "method": {"name": "r²SCAN, with Löwdin's projections of the states", "program": "our DFT code", "known_error": "In our tests on 61 crystals, our DFT code and VASP agreed within 0.05 eV on a centre and 1 point on a share nine times in ten, but another choice of orbitals often changes a share by 10 to 60% of itself, and typically moves a centre by 0.1 eV, or by 0.3 for an early metal's d and 0.7 for a metal's p."}, "notes": ["Our DFT code projects the states on free atoms' orbitals, made orthogonal by Löwdin's method, and our own script averages over energy, so counts and shares are approximate.", "A shell's centre is the mean energy of the middle 80% of its filled states, over all its element's atoms, and its marks are the means around their 10% and 90% points. Its count includes its share of the bonds, so a formally empty shell has one too.", "Energies are from the Fermi level, and states are counted down to −12 eV, or −17 for Ti 3d. A shell may have gaps between its marks, so its centre is a mean and needn't be a level. Weight in a distant band can pull a mark far out, and the centre too.", "Densities of states are of both spins, and are converged to about 5%, except beside narrow peaks and in dips. Those at the Fermi level are averaged over about 0.1 eV, so beside a steep edge they take in its tail.", "The rest of the states lies in shells that aren't named, such as most elements' outer s, or in no orbital, as between the atoms. Most metals' empty p shells aren't projected on, so their neighbours' counts and shares take in part of that weight.", "These states are calculated without spin–orbit coupling, which would split Au 5d.", "The remaining notes are on the crystal's structure and ground state.", "r²SCAN can give a metal moments that are too large, or that the real one lacks, and can choose the wrong order."], "caution": "The crystal's structure or ground state is in some doubt; see the notes after the results.", "structure": {"cell": {"a": 3.1, "b": 6.357, "c": 6.989}, "sites": [["Mg", "2m", 0, 0.2345, 0], ["Ti", "2n", 0, 0.279, 0.5], ["Au", "2s", 0.5, 0, 0.2782], ["Au", "2t", 0.5, 0.5, 0.2302]], "relaxed_in": "r²SCAN", "starting_structure": "a calculated one from the Alexandria database"}, "values": {"filled_shells": {"Ti 3d": {"electrons_per_atom": 2.9, "centre_eV": -1.84, "lower_mark_eV": -5.7, "upper_mark_eV": -0.2}, "Au 5d": {"electrons_per_atom": 9.7, "centre_eV": -5.18, "lower_mark_eV": -6.3, "upper_mark_eV": -3.8}}, "states_at_the_fermi_level_per_eV_per_atom": 0.52, "mean_states_per_eV_per_atom_in_ranges_from_the_fermi_level": {"−1.5 to 0 eV": 0.56, "−0.3 to 0 eV": 0.54, "0 to 0.3 eV": 0.48, "0 to 1.5 eV": 0.68}, "shares_at_the_fermi_level_percent": {"Ti 3d": 57, "Au 5d": 9, "the rest": 35}, "states_at_the_fermi_level_per_eV_per_atom_of_its_element": {"Ti 3d": 1.17, "Au 5d": 0.089}}, "ground_state": {"method": "r²SCAN", "program": "our DFT code", "energy_above_hull_meV_per_atom": 22, "magnetic_order": "ferromagnetic", "kind_of_order_is_decided_in_this_method": false}, "notes_on_the_results": {"notes": ["Within 1.5 eV of the Fermi level the density of states, per eV and atom and averaged over about 0.1 eV, is highest (0.98) at +1.20 eV. Within 1.5 eV of the Fermi level it is lowest (0.31) at the lower end of that range.", "The remaining notes are on the crystal's structure and ground state.", "The crystal's relaxation began in space group P4/mmm with 4 atoms in the primitive cell, and didn't keep that symmetry.", "The magnetic order is undecided, since the lowest states are too close to rank with confidence."]}, "run_times": {"this_property": ["Our DFT code, r²SCAN single point with density of states (16 atoms, 165 k-points, 1,260-point k-mesh for the density of states, spin-polarised): 99 s on 16 vCPUs (AMD EPYC)."]}}